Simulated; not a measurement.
{"material": "amorphous Sb₂₀Te₆₆Se₁₄", "family": "selector and phase-change alloys", "design": {"base": "Te", "second": "Sb", "second_percent": 20, "third": "Se", "third_percent": 14, "fourth": null, "fourth_percent": 0}, "nominal_atomic_percent": {"Sb": 20.0, "Se": 14.0, "Te": 66.0}, "method": "One cell of this glass. A learned potential (a NEP) made a melt of about 100 atoms at 1400 K. The DFT code then cooled it on r²SCAN+rVV10's own forces, from 1200 to 300 K at 14 K/ps under 0.3 GPa, at Γ, with large-core PAW datasets, a cutoff of 300 eV, a smearing of 0.15 eV, steps of 10 fs and a loose convergence of the electrons. It then relaxed the atoms and the volume at 0 K, with its usual datasets. One cell's values scatter about the glass's. The load was chosen to bring six trial glasses near their measured densities when a learned potential cooled them. So fast a quench leaves more disorder than a real glass has, and the composition may really crystallise or unmix. The DFT code calculated the cells in r²SCAN+rVV10 at Γ, without spin. A cell counts as relaxed if no force is over 0.15 eV/Å. A learned potential proposes how the ions follow a strain or a field, and directions in which it slides are pinned. That can leave one cell's modulus a fifth too high. The moduli are Voigt's averages, an upper bound. Neighbours are counted within 0.4 Å of the sum of their covalent radii but not across four-membered rings, and their means are over the atoms. The mean bond length averages each kind of bond's median. The formation energy is from the elements' crystals, in the same build and at the same cutoff but on their own k-meshes, with no correction. The electrons' responses are plain r²SCAN's. ε∞ and the Born charges are by perturbation theory, on a shifted 2×2×2 mesh. The spectrum is the DFT code's, of independent electrons on a 2×2×2 mesh, with the empty bands raised by HSE06's shift. Tauc's line is fitted where α is 100,000 to 400,000 per cm. The index is at 1550 nm, from that spectrum alone. The index leaves out the defects' absorption, below the Tauc gap or under 0.25 eV in r²SCAN. From that cut up to the foot of the range of Tauc's fit, or to 0.2 eV above the cut if that is higher, ε₂ is capped by a curve of Tauc's form, (1 − cut/E)², which is scaled to meet the spectrum there, so that ε₂ falls to zero with no step. That shape is a choice. The cut, and the share of ε₂ that the cap keeps, are the whole glass's. A nearly gapless cell's index can be a fifth from the others'. In plain r²SCAN this cell's gap is 0.63 eV at Γ, but 0.48 eV on the spectrum's mesh, so a gap at Γ overstates its band gap.", "check_against_measurements": "None of these values has been checked against measurements.", "atoms_in_the_cell": {"Sb": 20, "Se": 14, "Te": 66}, "density_g_per_cm3": 5.679, "youngs_modulus_gpa": null, "mean_coordination": 2.46, "mean_bond_length_angstrom": 2.817, "formation_energy_ev_per_atom": 0.032, "refractive_index": 4.728, "tauc_gap_ev": 0.673, "bulk_modulus_gpa": null, "shear_modulus_gpa": null, "electronic_dielectric_constant": 18.676, "hse06_gap_between_levels_at_gamma_ev": 0.928, "failures": [], "structure_relaxed_by_dft": {"cubic_cell_side_angstrom": 15.179, "positions_angstrom": {"Sb": [[11.216, 2.213, 6.364], [13.639, 10.607, 6.903], [8.579, 1.247, 10.364], [4.897, 11.004, 13.321], [5.538, 6.363, 14.4], [3.073, 1.679, 7.636], [2.589, 8.259, 3.104], [6.832, 7.794, 10.829], [12.004, 14.32, 3.932], [5.191, 5.784, 4.987], [14.394, 7.325, 9.387], [0.929, 11.734, 12.2], [1.418, 4.787, 3.256], [3.425, 1.424, 11.296], [13.661, 5.589, 0.669], [15.014, 12.974, 9.837], [4.148, 13.584, 9.933], [6.11, 1.576, 2.391], [3.138, 7.015, 7.967], [11.079, 15.029, 13.56]], "Se": [[13.901, 14.367, 2.132], [0.351, 7.067, 3.825], [14.794, 0.227, 13.042], [1.54, 0.721, 9.58], [4.567, 2.856, 9.439], [12.59, 3.351, 0.035], [5.151, 13.335, 1.69], [6.751, 8.631, 13.378], [10.917, 1.501, 3.674], [9.135, 14.385, 11.95], [1.022, 5.165, 0.534], [3.751, 5.766, 2.54], [0.851, 8.387, 7.665], [9.677, 14.666, 0.598]], "Te": [[14.718, 13.117, 14.269], [8.355, 2.781, 13.567], [0.096, 1.576, 5.657], [0.84, 7.774, 11.8], [11.107, 11.182, 1.393], [5.412, 8.911, 1.623], [6.955, 14.207, 3.31], [1.095, 11.009, 3.351], [10.53, 5.234, 10.147], [4.026, 8.651, 10.579], [7.906, 5.471, 0.639], [7.036, 12.01, 6.04], [7.771, 10.173, 4.134], [4.778, 14.526, 6.967], [9.128, 11.174, 12.969], [8.435, 14.328, 8.383], [6.706, 12.64, 14.83], [10.244, 8.104, 10.768], [3.225, 6.144, 11.716], [11.031, 2.261, 9.527], [10.557, 9.793, 3.836], [2.654, 11.442, 9.038], [13.153, 10.82, 10.075], [15.065, 1.345, 1.31], [11.25, 12.095, 6.688], [7.45, 7.229, 2.8], [10.027, 8.686, 8.051], [9.3, 1.984, 0.927], [6.219, 5.186, 11.854], [11.757, 12.255, 13.538], [3.55, 1.708, 3.716], [13.532, 10.948, 3.967], [12.605, 8.708, 13.309], [13.806, 5.924, 12.497], [2.045, 11.442, 6.042], [9.272, 0.185, 5.854], [9.1, 9.663, 0.151], [3.159, 13.387, 12.768], [2.801, 14.025, 5.084], [10.391, 7.135, 14.343], [7.477, 3.344, 4.142], [6.458, 6.552, 7.677], [14.267, 9.374, 0.393], [6.576, 12.02, 10.509], [2.726, 4.718, 6.129], [6.615, 10.327, 8.356], [9.913, 4.818, 6.002], [10.964, 5.581, 3.376], [2.046, 3.372, 12.937], [2.432, 0.405, 1.501], [12.38, 7.992, 6.809], [4.431, 3.4, 14.898], [6.384, 2.534, 6.603], [13.092, 3.863, 3.015], [13.237, 14.907, 11.06], [1.719, 8.341, 0.131], [0.229, 4.679, 8.86], [13.436, 14.751, 6.377], [13.967, 4.035, 5.81], [4.29, 8.469, 5.788], [11.216, 4.4, 12.912], [3.122, 10.806, 0.433], [5.889, 1.407, 13.655], [10.904, 12.666, 9.426], [7.92, 4.233, 8.312], [14.738, 3.454, 11.273]]}}, "notes_on_the_results": {"why_null": "Values of youngs_modulus_gpa, bulk_modulus_gpa and shear_modulus_gpa that aren't known to be sound are left out."}, "run_times": ["melt and quench on a learned NEP in LAMMPS, and an anneal on PET-MAD-S 1.6, of which only 4 hot melts are used here, 6 runs (100 atoms): 613 to 881 s each on 4 vCPUs (Intel Xeon).", "r²SCAN+rVV10 dynamics in the DFT code, for one of a quench's four stages, 16 runs (100 atoms): 175 to 302 s each on one H100.", "r²SCAN+rVV10 relaxation, 4 runs (100 atoms): 134 to 275 s each on 8 vCPUs (AMD EPYC).", "r²SCAN optical spectrum and HSE06 levels in the DFT code, 4 runs (100 atoms): 143 to 523 s each on 16 vCPUs (AMD EPYC, Intel Xeon).", "r²SCAN+rVV10 elastic constants in the DFT code, with the ions' moves proposed by the learned potential PET-MAD-S 1.6, 4 runs (100 atoms): 207 to 408 s each on 16 vCPUs (AMD EPYC, Intel Xeon).", "r²SCAN response to a field in the DFT code, 2 runs (100 atoms): 35 to 48 s each on one H100.", "r²SCAN+rVV10 force constants in the DFT code, along moves proposed by the learned potential PET-MAD-S 1.6 (100 atoms): 126 s on 16 vCPUs (AMD EPYC).", "r²SCAN+rVV10 force constants in the DFT code, with no result: 132 s on 16 vCPUs (Intel Xeon)."]}